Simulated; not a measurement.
{"fragment": "CH3CCHC(CH3)O", "formula": "C5H7O", "face": "CoSi₂(111)", "about": "Part of a network of reactions for the thermal atomic layer deposition of CoSi2 on itself. The slab was cut from the crystal at rev-vdW-DF2's lattice (a = 5.349 Å), and is 10.7 Å thick, with its lowest 50% of atoms held and Si outermost. In rev-vdW-DF2 it had the lowest surface energy of 18 endings of 9 low-index faces that aren't polar, each in its smallest cell, at chemical potentials midway between those of the film's equilibria with its two neighbouring solids. In rev-vdW-DF2's tests of this slab with Cl, CO and an adatom, a finer k-mesh than the energies' moved an energy of adsorption by up to 0.02 eV (1.6%), a wider cell (where the site was the same) by 0.01 eV (1.2%), and more held layers by 0.09 eV (7.5%), where the percentages are of those energies' mean size.", "method": "Plane-wave PAW DFT. rev-vdW-DF2 made the structures and vibrations, from starts that learned potentials proposed, and r²SCAN+rVV10, optB88-vdW and RPBE are single points on those structures. optB88-vdW is close kin to rev-vdW-DF2, so their agreement shows little, and RPBE has no dispersion, so it binds large fragments too weakly. A star marks what is adsorbed. Each fragment is alone in its cell on a clean face, where a film that grows is crowded and rough. Energies are electronic, with no zero-point energy unless they say so. The slab is Co36Si72, with its lowest 54 atoms held, in a cell of 1.12 nm² by 27.5 Å, with a dipole correction. Its k-mesh is 2×2 shifted for structures and 3×3 shifted for energies, which are extrapolated from a Gaussian smearing of 0.2 eV. Each energy had a search for lower electronic states. rev-vdW-DF2's also tested for a magnet, and the other methods have spin only where it found one. Free molecules and solids were relaxed in rev-vdW-DF2 too, in cells and meshes of their own, and each method has one cutoff for them and the slab. Atoms count as bonded within 1.22 times the sum of their covalent radii plus 0.1 Å, and hollows of different stacking aren't told apart. Wavenumbers are with the slab held still, so by the reduced mass the stretch of a bond to one of its atoms is too low, by up to about half where that atom is much the lighter.", "search": "The learned potential PET-MAD relaxed 112 starts, which were made by docking it at random sites. It then tried 96 changes to the lowest. Another learned potential relaxed 144 more starts. DFT relaxed 5 of the proposed structures.", "known_errors": ["Against 9 binding energies of H, O and small molecules on Ru, Rh and Ir, derived from measurements, the mean absolute error was 0.33 eV (29% of the mean size) in rev-vdW-DF2, 0.49 (43%) in r²SCAN+rVV10, 0.33 (29%) in optB88-vdW and 0.29 (25%) in RPBE. In rev-vdW-DF2, all of them were too strong. RPBE's error is mostly that of NH₃ and two alkanes, which it binds too weakly or not at all. In rev-vdW-DF2, 7 differences between them of over 0.2 eV (0.61 on average) were 25% off, and 100% had the right sign. So rev-vdW-DF2 missed our pass mark (0.2 eV and 25%, with differences under 50% off and 85% right in sign). Trends between faces are barely tested. No measured case had a halogen, a precursor or a large ligand, or was on Mo or a compound.", "A random 75 early fragments were searched again, about three times as hard and from another seed. In rev-vdW-DF2 that found a state over 0.1 eV lower (3% of a mean formation energy) in 6 of them, by at most 0.8 eV. The larger ones among them had had about 50 to 65 starts on PET-MAD, where later ones have 112."], "first_starts_that_became_something_else_on_PET-MAD": {"cyclo[C(CH3)(O)C(CH3)CH]*": 2, "CH3CCC(CH3)O* + H*": 1}, "formation_energy_eV": {"reaction": "5 CH4(g) + H2O(g) → CH3CCHC(CH3)O* + 7.5 H2(g)", "rev-vdW-DF2": 4.35, "r²SCAN+rVV10": 4.82, "optB88-vdW": 4.24, "RPBE": 6.21, "range": "1.97 eV, 40% of their mean size (0.58 eV without RPBE)", "signs": "agree"}, "in_rev-vdW-DF2": {"bonded": "C to 1 Co and 1 Si; O to 1 Si", "bonds_to_the_slab_Å": {"C5–Si(s)": [1.88], "C5–Co(s)": [2.14], "O13–Si(s)": [1.69]}, "own_bonds_Å": {"C1–C5": 1.53, "C5–C6": 1.49, "C6–C8": 1.35, "C8–C9": 1.49, "C8–O13": 1.37}, "bader_charge_e": -1.54, "bader_charges_e": {"C1": 0.02, "C5": -0.77, "C6": -0.03, "C8": 0.48, "C9": 0.04, "O13": -1.34}, "work_function_eV": {"clean": 5.15, "with_it": 4.7}, "d_band_centre_of_the_bonded_atoms_when_clean_eV": -1.26, "largest_move_of_a_slab_atom_Å": 0.2, "poses_and_their_eV_above_it_on_the_structures_mesh": [["C to 1 Co and 1 Si; O to 1 Si", 0.0], ["C to 1 Co and 1 Si; O to 1 Si", 0.04], ["C to 1 Co and 1 Si; O to 1 Si", 0.13], ["C to 1 Co and 1 Si; O to 1 Co and 1 Si", 0.14], ["C to 1 Si; C to 1 Co and 1 Si; O to 1 Si", 0.33]], "structure_Å": "C1 0.00 0.00 2.37; H2 0.66 -0.29 3.20; H3 -0.87 0.52 2.81; H4 -0.35 -0.92 1.88; C5 0.74 0.94 1.42; C6 1.43 1.99 2.21; H7 2.26 1.64 2.84; C8 1.05 3.27 2.41; C9 1.70 4.22 3.36; H10 2.11 5.09 2.80; H11 0.96 4.62 4.07; H12 2.52 3.74 3.91; O13 0.00 3.84 1.74; Co(s) -0.17 1.32 -0.48; Si(s) 1.80 0.15 0.07; Si(s) -0.22 3.54 0.09"}, "run_times": ["a search for a fragment's poses with the learned potential PET-MAD (121 atoms): 1,514 s on 16 vCPUs (AMD EPYC).", "relaxations with a learned potential, and not DFT (121 atoms): 29 s on one shared H100.", "rev-vdW-DF2 relaxation of a slab, 6 runs (108 to 121 atoms): 32 to 181 s each on 16 vCPUs (AMD EPYC).", "rev-vdW-DF2 single point on a slab, with a search for lower electronic states, 3 runs (108 to 121 atoms): 19 to 432 s each on 16 vCPUs (AMD EPYC).", "r²SCAN+rVV10 single point on a slab, with a search for lower electronic states, 2 runs (108 to 121 atoms): 115 to 261 s each on 16 vCPUs (AMD EPYC).", "optB88-vdW single point on a slab, with a search for lower electronic states, 2 runs (108 to 121 atoms): 45 to 87 s each on 16 vCPUs (AMD EPYC).", "RPBE single point on a slab, with a search for lower electronic states, 2 runs (108 to 121 atoms): 34 to 71 s each on 16 vCPUs (AMD EPYC).", "rev-vdW-DF2 force constants of an adsorbate by finite differences in the DFT code, 3 runs (121 atoms): 599 to 803 s each on 16 vCPUs (AMD EPYC)."]}